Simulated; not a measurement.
{"formula": "HfZr3Co8", "space_group": "R3m", "property": "magnetic ground state among collinear orders", "method": {"name": "r²SCAN", "program": "dft", "known_error": "On metals of V to Ni other than oxides and halides in our tests, it told rightly whether a magnet has a net moment or is an antiferromagnet in 82 of 96, made strong magnets' net moments 14% too large on average, and gave moments to 13 of 22 that have no magnetic order. Its competing phases and elements may have used any of our builds. Put on one zero, their energies agreed within 0.13 meV per atom in nine of ten, but about one magnetic run in fifty ended in another state."}, "notes": ["The moments are spins alone, and a site's is that within a sphere whose radius is about 0.4 of its atom's shortest bond.", "A label such as Zr1 counts that element's sites, in the structure's order.", "The values with spin–orbit coupling rest on a further run, with no atom moved and the spins started along c. All the others leave it out.", "The polarisation is averaged over about 0.1 eV.", "Moments that are too large can reverse the polarisation's sign, as they do in iron.", "r²SCAN puts the magnetic metals Cr, Fe and Co too low in energy beside many of their compounds, so one that has been made can seem unstable, most of all where that element is among its competing phases.", "In our tests r²SCAN made most magnetic metals' net moments too large, a few by over half. A weak moment can be several times too large, and even a large one may not be real."], "caution": "Some of these results are doubtful; see the notes after them.", "structure": {"cell": {"a": 4.902, "c": 24.017}, "sites": [["Hf", "3a", 0, 0, 0], ["Zr", "3a", 0, 0, 0.1248], ["Zr", "3a", 0, 0, 0.5], ["Zr", "3a", 0, 0, 0.6251], ["Co", "3a", 0, 0, 0.3126], ["Co", "3a", 0, 0, 0.8125], ["Co", "9b", 0.1663, 0.8337, 0.8962], ["Co", "9b", 0.1667, 0.8333, 0.3954]], "relaxed_in": "r²SCAN", "starting_structure": "a calculated one from the Alexandria database"}, "values": {"magnetic_order": "ferromagnetic", "kind_of_order_is_decided_in_this_method": true, "net_moment_μB_per_formula_unit": 8.11, "magnetisation_T": 0.57, "site_moments_μB": {"Hf": -0.3, "Zr1": -0.34, "Zr2": -0.34, "Zr3": -0.34, "Co1": 1.38, "Co2": 1.37, "Co3": 1.38, "Co4": 1.37}, "spin_polarisation_at_fermi_level_percent": 27, "with_spin_orbit": {"sizes_of_spin_moments_μB": {"Hf": 0.29, "Zr": 0.34, "Co": 1.37}, "net_spin_moment_μB_per_formula_unit": 8.04}, "without_it_on_the_same_k_points": {"sizes_of_spin_moments_μB": {"Hf": 0.3, "Zr": 0.34, "Co": 1.37}, "net_spin_moment_μB_per_formula_unit": 8.04}, "list_of_orders": [{"order": "parallel spins", "energy_meV_per_magnetic_atom": 0}, {"order": "spins opposed in none of the Co1–Co4 pairs at 2.44 Å, none of the Co1–Co3 pairs at 2.45 Å, none of the Co2–Co3 pairs at 2.46 Å and all of the Co2–Co4 pairs at 2.46 Å", "energy_meV_per_magnetic_atom": 26}, {"order": "spins opposed in none of the Co1–Co4 pairs at 2.44 Å, none of the Co1–Co3 pairs at 2.45 Å, all of the Co2–Co3 pairs at 2.46 Å and none of the Co2–Co4 pairs at 2.46 Å", "energy_meV_per_magnetic_atom": 27}, {"order": "spins opposed in all of the Co1–Co4 pairs at 2.44 Å, none of the Co1–Co3 pairs at 2.45 Å, none of the Co2–Co3 pairs at 2.46 Å and none of the Co2–Co4 pairs at 2.46 Å", "energy_meV_per_magnetic_atom": 31}]}, "ground_state": {"method": "r²SCAN", "program": "dft", "energy_above_hull_meV_per_atom": 35}, "notes_on_the_results": {"notes": ["By their coarse meshes of k-points, the list's energies can be several meV off.", "The opposed moments on Hf and Zr are too small to count in the order's name, and over 0.5 μB they would make it ferrimagnetic.", "This is the lowest state found from 20 collinear starts. The list's distances and energies, per Co, are from rougher runs with fewer k-points, on the structure relaxed from parallel spins. With the two compared states relaxed and with the full k-points, the best other state of short period (spins opposed in none of the Co1–Co4 pairs at 2.44 Å, all of Co1–Co3 at 2.45 Å, all of Co2–Co3 at 2.46 Å and none of Co2–Co4 at 2.46 Å) lies 43 meV per Co higher. An order that turns over less often, as with two layers up and two down, or unevenly, as with one spin in four, lies closer to parallel spins, at +25 meV per Co with the full k-points, but isn't counted as the best other state. At least one more order whose period is longer than the shortest in its direction lies closer too, and isn't counted either. The list leaves out further states, from +30 up."]}}